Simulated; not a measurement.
{"formula": "Cu2SiSeS2", "space_group": "Imm2", "property": "point defect", "of": {"defect": "Cu vacancy"}, "method": {"name": "DD-RSH-CAM supercell at one k-point, with the atoms held where r²SCAN left them after a search in PBEsol, and corrected for its size", "program": "VASP 6.6.1, with our DFT code for the band gap and the permittivities, and pydefect 0.10.1 for the correction", "known_error": "This sort of defect wasn't checked systematically, but donors' levels deeper than 0.1 eV were 0.4 eV from measured ones on average, and anion vacancies' 0.2 eV."}, "notes": ["Charges from +1 to −1 were calculated, in a supercell of 54 atoms whose images lie 11.1 Å apart. There, at one mean-value k-point, away from Γ, VASP relaxed six defect structures with PBEsol, and then, with r²SCAN, the best at each charge that the defect held. A relaxation stops, often at its first step in the second functional, once it is predicted to gain under 4 meV more in the first or 8 meV in the second, and that gain is counted. One that runs out of steps may have up to 50 meV left. The size correction (after Kumagai and Oba) uses a static permittivity of 9.8 to 12.5 by axis.", "A shallow level's depth isn't the hybrid's own, since the model takes its mass and permittivity from the study in r²SCAN.", "The remaining notes are on the crystal's structure and ground state.", "r²SCAN puts Cu's and Ag's filled d levels too high, so such a compound's gap is typically 0.6 to 1.1 eV too narrow, and can close."], "caution": "Some of these results are doubtful; see the notes after them.", "structure": {"cell": {"a": 3.745, "b": 11.056, "c": 5.371}, "sites": [["Cu", "4d", 0, 0.3252, 0], ["Si", "2a", 0, 0, 0.0602], ["Se", "2b", 0, 0.5, 0.2856], ["S", "4d", 0, 0.1631, 0.2632]], "relaxed_in": "r²SCAN", "starting_structure": "a calculated one, made by putting other elements into a structure from the Materials Project or the Crystallography Open Database and relaxing it with the learned potential PET-OMat"}, "values": {"host_band_gap_eV": 1.66, "stable_charges": [0, -1], "transition_levels": [{"charges": "0/-1", "above_valence_band_eV": 0.06, "below_conduction_band_eV": 1.6, "kind": "shallow acceptor"}]}, "ground_state": {"method": "r²SCAN", "program": "our DFT code", "energy_above_hull_meV_per_atom": 5, "magnetic_order": "none"}, "notes_on_the_results": {"notes": ["VASP then ran DD-RSH-CAM on two of the defect's structures and on the perfect cell, with the atoms held. Those are the states that were stable in r²SCAN or might become so, and the hybrid hasn't tested any other charge. The valence-band top is the perfect cell's highest level, moved by r²SCAN's step from its k-point to the true top, and the gap of 1.7 eV is DD-RSH-CAM's by our DFT code. DD-RSH-CAM's share of exact exchange falls from 100% at short range to 12% at long range, which is the inverse of the crystal's electronic permittivity, and is half way between at 0.4 Å. In our tests DD-RSH-CAM gives Cu₂O its measured gap, but makes those of CuCl, CuBr and CuI 0.5 to 0.8 eV too wide.", "As the Fermi level rises through the gap, the defect's charge goes from 0 to −1. (0/−1) is shallow: no deeper state of its hole was found, and a hydrogen-like model with a calculated band mass of 0.49 free-electron masses binds it by roughly 0.058 eV. No positive state was found to be stable in the gap.", "Counting from the valence-band top, the study from r²SCAN's energies, in HSE06's gap of 1.3 eV, has (0/−1) shallow, about 0.058 eV from the valence-band top by a hydrogen-like model.", "At a charge of −1, its 3 nearest S (at first 2.27 Å away) move about 0.05 Å inwards, and its nearest Se (at first 2.47 Å away) moves about 0.05 Å inwards.", "In DD-RSH-CAM some of the charge is in a band at a charge of 0, so that state is left out.", "These further numbers aren't settled. A state at a charge of 0 isn't counted, since some of the charge is in a band. If it is counted, then by DD-RSH-CAM's own states, at 0 and −1, (0/−1) lies 0.13 eV above the valence-band top. The energy of so spread a hole depends on the cell. At its one k-point, the perfect crystal's highest filled level lies 0.27 eV below the valence-band top, and the hole gains up to 0.21 eV by exchange with itself.", "Another form of this crystal is 5 meV per atom lower, so this one may be unstable to a distortion that this supercell can't hold."]}, "run_times": {"this_property": ["Our DFT code, r²SCAN DFPT permittivity and Born charges with their ground state (6 atoms, 320 k-points, further k-points of its own for the field's response): 35 s on 16 vCPUs (AMD EPYC).", "Our DFT code, RPA@r²SCAN dielectric matrix at one q-point with its ground state (6 atoms, 9 k-points, 998 empty bands, 150 eV screening cutoff): 15 s on 16 vCPUs (AMD EPYC).", "Our DFT code, DD-RSH-CAM single point (6 atoms, 135 k-points): 48 s on 16 vCPUs (AMD EPYC).", "Our DFT code, DD-RSH-CAM's screened stand-in single point with band energies (6 atoms, 135 k-points, bands at 1 k-point): 62 s on 16 vCPUs (AMD EPYC).", "Our DFT code, r²SCAN single point (6 atoms, 72 k-points): 6 s on 4 vCPUs (Intel Xeon 6975P-C).", "Our DFT code, HSE06 single point with band energies (6 atoms, 135 k-points, bands at 1 k-point): 36 s on 16 vCPUs (AMD EPYC).", "Our DFT code, r²SCAN single point with band energies (6 atoms, 243 k-points, bands at 4 k-points): 10 s on 4 vCPUs (AMD EPYC).", "Our DFT code, r²SCAN DFPT Γ-point phonons, permittivity and Born charges with their ground state (6 atoms, 320 k-points, further k-points of its own for the field's response): 2.4 min on 4 vCPUs (Intel Xeon 6975P-C).", "pydefect, finite-size charge corrections, 6 runs: 3 s each on 4 vCPUs (AMD EPYC), summing to 18 s.", "Its runs, timed or not, include those on the perfect crystal, and the semilocal search for the defect's structures."]}}